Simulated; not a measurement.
{"property": "hyperfine couplings of a paramagnetic defect, as ESR and ENDOR would see them", "host": "β-Ga₂O₃", "formula": "Ga2O3", "defect": "Be on a site of Ga next to Mg on a site of Ga", "symbol": "Be_Ga–Mg_Ga", "charge": -1, "spin_S": "1/2", "lies_on": "site 1 of Ga's 2 kinds (4 O at a mean 1.84 Å in the crystal) and site 2 of Ga's 2 kinds (6 O at a mean 2.00 Å in the crystal)", "method": "Every coupling is calculated by DFT, and not measured, in the plane-wave PAW program VASP 6.6.1 (a patched build), with the tensors as in Szász, Hornos, Marsman and Gali (Phys. Rev. B 88, 075202). Each is under its method's name: the screened hybrid HSE06; DD-PBE0, an unscreened hybrid with a share of 1/ε∞ = 0.265 of exact exchange (with ε∞ from r²SCAN in our DFT code); the meta-GGA r²SCAN; or the GGA PBEsol. With less exact exchange a trapped carrier tends to spread further. The cell has 170 sites, on r²SCAN's lattice from our DFT code, with the Γ point alone, a cutoff of 405 eV and the PAW files Be_sv, Ga_d_GW, Mg_pv and O. The starting structure and the spin came from an earlier search over sites, shapes and spins, in r²SCAN and HSE06 in our DFT code. HSE06 relaxed it at that spin, aiming at forces under 0.05 eV/Å. Each method was then made self-consistent at that one structure and spin, from HSE06's orbitals. The contact term includes VASP's perturbative term for the core's polarisation at O, which VASP finds with a GGA's potential in every method. It leaves out the frozen core's polarisation at Ga and Mg. The calculation is scalar-relativistic, with no spin–orbit coupling, and so has no g shift and no orbital term. It has no vibrations either. Nuclear spins, moments and abundances are from EasySpin's table, after Stone (IAEA INDC(NDS)-0658 and 0650).", "lab_check": "For nuclei other than transition-metal guests' own, the method passed its check against 73 measured couplings of 45 centres: HSE06's median error in a coupling's size was 7%, with 65 within 30%. DD-PBE0's was 7%, r²SCAN's 10% and PBEsol's 19%. HSE06's median error in 16 measured quadrupole couplings' sizes was 8%, and 58 of 71 centres had the point group of their source's model. Signs weren't checked, and many of the measured values were read from abstracts or from others' tables. Another 8 measured centres have no finished calculation.", "known_error": "In tests in HSE06 on a few centres, the largest coupling of the atom with the most spin changed by up to 7% in a cell twice as large (5 centres, in SiC, AlN, Si₃N₄ and HfO₂), by up to 3% with a higher cutoff and finer grids (9 centres), and by under 1% when relaxed further (10). In the first two of those tests, weaker couplings changed by up to 11% and 6%. All of those were at the Γ point. For five more centres in smaller cells of InGaZnO₄, In₂O₃ and ZnO, three of them at a mean-value point, the higher cutoff and finer grids changed none by over 4%. In narrower gaps the spin reaches further, and the errors are larger: for Se⁺ in Si, in PBEsol, 512 sites on a mesh changed the nearest Si's coupling by about 20%, and a weaker one by over a factor of two. Each PAW file was tested on a few small radicals or free ions, against all-electron X2C in PySCF in the same functional, with the coupling's operator by our own code. Each isotope below has VASP's error in a for the worst test with s-like spin, and for the worst with pure p or d spin, whose a comes from polarisation alone, where there was such a test. Those errors are percentages of the all-electron HSE06 value, and a positive one lies on the side away from zero. With p or d spin, much of r²SCAN's and PBEsol's difference from HSE06 in a is this error in the core's treatment, so b and the atoms' spins compare the functionals more fairly. The field gradients weren't tested in that way. Quadrupole couplings of B, Zn, Ga, Ge and In may be somewhat off. Searching 61 defects again, with three times the random moves, found a lower state at 7 of their 183 stable charges (4%).", "definitions": "Couplings are for H = S·A·I, with the state's whole spin S, and include the sign of the isotope's magnetic moment. The isotropic part a is the contact term. The axial part b is half of the dipolar principal value of largest size, so an axial tensor has a + 2b along its axis and a − b across it. At g = 2, 28.0 MHz splits a line by 1 mT. Vzz is the electric field gradient's principal value of largest size, and η is |Vxx − Vyy|/|Vzz|. In the methods other than HSE06, b and Vzz are from the principal values whose axes lie nearest to HSE06's. An atom's spin is the net spin, in electrons, of all the space that is nearer to it than to any other atom, so a vacancy's is shared among its neighbours. The parts by angular momentum are those within its PAW sphere, which misses much of a diffuse orbital and can take in some of a neighbour's. Places are in Å from the defect's middle. They and the axes are in the Cartesian frame of the primitive cell below. A small v is a vacancy.", "notes": ["The quadrupole coupling of Be may be somewhat too large, through its PAW file.", "In r²SCAN the a of Be is a little rough. "], "structure_in_HSE06": {"in_words": "One Be lies on a 4-fold site of Ga, with 4 O at 1.63 to 1.73 Å. One Mg lies on a 6-fold site of Ga, with 6 O at 2.00 to 2.17 Å. Those two atoms are 3.48 Å apart.", "atoms_as_element_x_y_z_spin": ["Be -1.51 -0.80 -0.32 -0.01", "Mg 1.51 0.80 0.32 0.00", "O -0.55 -2.09 -0.04 0.00", "O -1.85 -0.69 -1.94 0.04", "O -2.73 -0.72 0.89 0.01", "O -0.62 0.66 -0.04 0.83", "O 1.86 -0.75 -0.89 0.01", "O 1.79 2.38 -0.88 0.00", "O 3.42 0.83 1.05 0.00", "O 1.31 -0.75 1.73 0.00", "O 1.31 2.40 1.73 0.00"]}, "spin_on_all_atoms_by_element": {"HSE06": {"Be": -0.01, "Ga": -0.01, "Mg": 0.0, "O": 1.03}, "DD-PBE0": {"Be": -0.01, "Ga": -0.01, "Mg": 0.0, "O": 1.03}, "r²SCAN": {"Be": -0.01, "Ga": -0.01, "Mg": 0.0, "O": 1.03}, "PBEsol": {"Be": -0.01, "Ga": -0.01, "Mg": 0.0, "O": 1.02}}, "isotopes": {"⁹Be": {"I": "3/2", "γ/2π_MHz/T": -5.983, "Q_barn": 0.0529, "natural_abundance_percent": 100.0, "tests_on_radicals": {"with s-like spin": {"all_electron_a_in_HSE06_MHz": -180, "VASP's_error_percent": {"HSE06": 0, "r²SCAN": -8, "PBEsol": 1}}, "VASP's_error_in_b_in_HSE06_percent": -4}}, "²⁵Mg": {"I": "5/2", "γ/2π_MHz/T": -2.608, "Q_barn": 0.199, "natural_abundance_percent": 10.0, "tests_on_radicals": {"with s-like spin": {"all_electron_a_in_HSE06_MHz": -177, "VASP's_error_percent": {"HSE06": 0, "r²SCAN": -6, "PBEsol": 0}}, "VASP's_error_in_b_in_HSE06_percent": 1}}, "¹⁷O": {"I": "5/2", "γ/2π_MHz/T": -5.774, "Q_barn": -0.0256, "natural_abundance_percent": 0.038, "tests_on_radicals": {"with s-like spin": {"all_electron_a_in_HSE06_MHz": -275, "VASP's_error_percent": {"HSE06": 3, "r²SCAN": 15, "PBEsol": 6}}, "with pure p spin": {"all_electron_a_in_HSE06_MHz": -58.8, "VASP's_error_percent": {"HSE06": 5, "r²SCAN": 69, "PBEsol": 19}}, "VASP's_error_in_b_in_HSE06_percent": 2}}, "⁶⁹Ga": {"I": "3/2", "γ/2π_MHz/T": 10.248, "Q_barn": 0.171, "natural_abundance_percent": 60.108, "tests_on_radicals": {"with s-like spin": {"all_electron_a_in_HSE06_MHz": 1783, "VASP's_error_percent": {"HSE06": -1, "r²SCAN": -3, "PBEsol": 0}}, "with pure p spin": {"all_electron_a_in_HSE06_MHz": -310, "VASP's_error_percent": {"HSE06": 22, "r²SCAN": 31, "PBEsol": 5}}, "VASP's_error_in_b_in_HSE06_percent": -2}}}, "about_the_shells": "No symmetry was imposed on the runs. The approximate point group has those of the crystal's operations that keep the nearby atoms within 0.07 Å (0.2 Å in a flexible network, if its bonds match), and the main spins and their couplings within 15%, in HSE06 or on a mesh if one was run. Spins and tensors are averaged over it, since the supercell and its k-point often have less symmetry than the defect. Where they split like nuclei by more than that, the group found is too low. A shell is the nuclei of one element that lie about as far from the defect's middle and whose principal values match within about 5% of the largest, by symmetry or by chance. Its values are their mean, and its place, neighbours and axis are those of one of them. Only the defect's own atoms, those with the most spin and the most strongly coupled are given, and none that lies nearly as close to the defect's image in the next cell. The values are for one frozen structure, whose spin can be gathered on fewer atoms than ESR finds. A real centre that hops or tunnels between like distortions shows their average, and one on another of the host's sites may differ.", "approximate_point_group": "C1", "shells": [{"nucleus": "⁹Be", "count": 1, "role": "the defect's own", "place_Å": "-1.51 -0.80 -0.32", "from_the_nearest_atom_with_the_most_spin_Å": 1.73, "neighbours": "4 O at 1.63 to 1.73 Å", "spin_on_each_atom": {"HSE06": -0.009, "DD-PBE0": -0.009, "r²SCAN": -0.009, "PBEsol": -0.006}, "spin_in_its_sphere_in_HSE06": {"s": -0.003, "p": -0.007}, "isotropic_a_MHz": {"HSE06": 3.5, "DD-PBE0": 3.49, "r²SCAN": 3.65, "PBEsol": 2.69}, "axial_b_MHz": {"HSE06": -1.29, "DD-PBE0": -1.31, "r²SCAN": -1.09, "PBEsol": -0.82}, "principal_values_in_HSE06_MHz": [5.06, 4.51, 0.93], "axis_of_b_in_HSE06": "0.52 0.84 0.17", "quadrupole_coupling_eQVzz/h_MHz": {"HSE06": 0.76, "DD-PBE0": 0.77, "r²SCAN": 0.66, "PBEsol": 0.56}, "η_in_HSE06": 0.29}, {"nucleus": "²⁵Mg", "count": 1, "role": "the defect's own", "place_Å": "1.51 0.80 0.32", "from_the_nearest_atom_with_the_most_spin_Å": 2.17, "neighbours": "6 O at 2.00 to 2.17 Å", "spin_on_each_atom": {"HSE06": -0.004, "DD-PBE0": -0.004, "r²SCAN": -0.004, "PBEsol": -0.004}, "spin_in_its_sphere_in_HSE06": {"s": -0.001, "p": -0.001}, "isotropic_a_MHz": {"HSE06": 1.67, "DD-PBE0": 1.65, "r²SCAN": 1.63, "PBEsol": 1.6}, "axial_b_MHz": {"HSE06": -0.24, "DD-PBE0": -0.24, "r²SCAN": -0.18, "PBEsol": -0.16}, "principal_values_in_HSE06_MHz": [1.91, 1.9, 1.19], "axis_of_b_in_HSE06": "0.98 0.08 0.17", "quadrupole_coupling_eQVzz/h_MHz": {"HSE06": -5.85, "DD-PBE0": -5.85, "r²SCAN": -5.38, "PBEsol": -4.54}, "η_in_HSE06": 0.81}, {"nucleus": "¹⁷O", "count": 1, "role": "the one with the most spin in HSE06", "place_Å": "-0.62 0.66 -0.04", "neighbours": "1 Be at 1.73 Å, 1 Ga at 1.91 Å and 1 Mg at 2.17 Å", "spin_on_each_atom": {"HSE06": 0.833, "DD-PBE0": 0.844, "r²SCAN": 0.735, "PBEsol": 0.584}, "spin_in_its_sphere_in_HSE06": {"s": 0.013, "p": 0.676}, "isotropic_a_MHz": {"HSE06": -56.6, "DD-PBE0": -57.9, "r²SCAN": -97.1, "PBEsol": -26.7}, "core's_part_of_a_in_HSE06_MHz": 108, "axial_b_MHz": {"HSE06": -127, "DD-PBE0": -128, "r²SCAN": -114, "PBEsol": -88.5}, "principal_values_in_HSE06_MHz": [-310, 71.5, 69.0], "axis_of_b_in_HSE06": "-0.21 0.04 0.98", "quadrupole_coupling_eQVzz/h_MHz": {"HSE06": -12.6, "DD-PBE0": -12.9, "r²SCAN": -10.6, "PBEsol": -7.01}, "η_in_HSE06": 0.37}, {"nucleus": "⁶⁹Ga", "count": 1, "place_Å": "-1.51 2.32 -0.33", "from_the_nearest_atom_with_the_most_spin_Å": 1.91, "neighbours": "4 O at 1.81 to 1.91 Å", "spin_on_each_atom": {"HSE06": -0.007, "DD-PBE0": -0.007, "r²SCAN": -0.008, "PBEsol": -0.005}, "spin_in_its_sphere_in_HSE06": {"s": -0.005, "p": -0.01, "d": 0.004}, "isotropic_a_MHz": {"HSE06": -80.5, "DD-PBE0": -80.3, "r²SCAN": -80.8, "PBEsol": -69.0}, "axial_b_MHz": {"HSE06": -1.37, "DD-PBE0": -1.39, "r²SCAN": -1.52, "PBEsol": -1.25}, "principal_values_in_HSE06_MHz": [-83.3, -80.5, -77.9], "quadrupole_coupling_eQVzz/h_MHz": {"HSE06": 28.9, "DD-PBE0": 29.2, "r²SCAN": 26.3, "PBEsol": 24.2}, "η_in_HSE06": 0.86}, {"nucleus": "¹⁷O", "count": 1, "place_Å": "-0.97 0.83 2.54", "from_the_nearest_atom_with_the_most_spin_Å": 2.61, "neighbours": "3 Ga at 1.86 to 1.96 Å", "spin_on_each_atom": {"HSE06": 0.085, "DD-PBE0": 0.081, "r²SCAN": 0.113, "PBEsol": 0.132}, "spin_in_its_sphere_in_HSE06": {"s": 0.003, "p": 0.077}, "isotropic_a_MHz": {"HSE06": -19.7, "DD-PBE0": -19.9, "r²SCAN": -24.2, "PBEsol": -14.0}, "core's_part_of_a_in_HSE06_MHz": 12.8, "axial_b_MHz": {"HSE06": -15.2, "DD-PBE0": -14.6, "r²SCAN": -19.4, "PBEsol": -21.3}, "principal_values_in_HSE06_MHz": [-50.2, -4.48, -4.43], "axis_of_b_in_HSE06": "-0.21 0.02 0.98", "quadrupole_coupling_eQVzz/h_MHz": {"HSE06": 4.36, "DD-PBE0": 4.43, "r²SCAN": 3.74, "PBEsol": 3.59}, "η_in_HSE06": 0.05}, {"nucleus": "¹⁷O", "count": 1, "place_Å": "-1.85 -0.69 -1.94", "from_the_nearest_atom_with_the_most_spin_Å": 2.63, "neighbours": "1 Be at 1.66 Å and 2 Ga at 1.93 Å", "spin_on_each_atom": {"HSE06": 0.044, "DD-PBE0": 0.042, "r²SCAN": 0.066, "PBEsol": 0.093}, "spin_in_its_sphere_in_HSE06": {"s": 0.001, "p": 0.04}, "isotropic_a_MHz": {"HSE06": -5.44, "DD-PBE0": -5.57, "r²SCAN": -8.29, "PBEsol": -4.31}, "core's_part_of_a_in_HSE06_MHz": 6.51, "axial_b_MHz": {"HSE06": -7.92, "DD-PBE0": -7.52, "r²SCAN": -11.1, "PBEsol": -14.3}, "principal_values_in_HSE06_MHz": [-21.3, 2.56, 2.4], "axis_of_b_in_HSE06": "0.72 0.45 0.53", "quadrupole_coupling_eQVzz/h_MHz": {"HSE06": 4.74, "DD-PBE0": 4.76, "r²SCAN": 4.27, "PBEsol": 3.86}, "η_in_HSE06": 0.09}, {"nucleus": "⁶⁹Ga", "count": 1, "place_Å": "-0.02 2.36 3.00", "from_the_nearest_atom_with_the_most_spin_Å": 3.53, "neighbours": "4 O at 1.83 to 1.86 Å", "spin_on_each_atom": {"HSE06": -0.001, "DD-PBE0": -0.001, "r²SCAN": -0.001, "PBEsol": -0.001}, "spin_in_its_sphere_in_HSE06": {"s": -0.001, "p": -0.001, "d": 0.001}, "isotropic_a_MHz": {"HSE06": -11.7, "DD-PBE0": -11.2, "r²SCAN": -17.1, "PBEsol": -16.6}, "axial_b_MHz": {"HSE06": 0.4, "DD-PBE0": 0.4, "r²SCAN": 0.5, "PBEsol": 0.58}, "principal_values_in_HSE06_MHz": [-12.2, -11.9, -10.9], "axis_of_b_in_HSE06": "0.07 0.39 0.92", "quadrupole_coupling_eQVzz/h_MHz": {"HSE06": -18.3, "DD-PBE0": -18.3, "r²SCAN": -18.0, "PBEsol": -17.9}, "η_in_HSE06": 0.58}, {"nucleus": "⁶⁹Ga", "count": 1, "place_Å": "-0.04 -0.72 2.97", "from_the_nearest_atom_with_the_most_spin_Å": 3.36, "neighbours": "4 O at 1.83 to 1.86 Å", "spin_on_each_atom": {"HSE06": -0.001, "DD-PBE0": -0.001, "r²SCAN": -0.001, "PBEsol": -0.001}, "spin_in_its_sphere_in_HSE06": {"s": -0.001, "p": -0.001}, "isotropic_a_MHz": {"HSE06": -10.0, "DD-PBE0": -9.6, "r²SCAN": -14.9, "PBEsol": -15.8}, "axial_b_MHz": {"HSE06": 0.47, "DD-PBE0": 0.46, "r²SCAN": 0.56, "PBEsol": 0.61}, "principal_values_in_HSE06_MHz": [-10.5, -10.4, -9.08], "axis_of_b_in_HSE06": "0.01 -0.30 0.95", "quadrupole_coupling_eQVzz/h_MHz": {"HSE06": -17.3, "DD-PBE0": -17.3, "r²SCAN": -17.0, "PBEsol": -17.0}, "η_in_HSE06": 0.85}], "agreement_between_methods": {"about": "Each is against HSE06. The overlap is 1 − Σ|s − s′|/Σ(|s| + |s′|) over all atoms, and is 1 where their spins are the same. The counts and the mean are over the shells above that have a principal value of 5 MHz or more in HSE06, and the mean is of the changes' sizes, in the principal value whose axis lies nearest to that of HSE06's largest. DD-PBE0 has nearly HSE06's share of exact exchange in this host, so their agreement is little test.", "DD-PBE0": {"overlap_of_the_atoms'_spins": 0.99, "shells_with_the_same_sign_of_a": "7 of 7", "same_strongest_shell": true, "mean_change_in_the_largest_principal_value_percent": 2}, "r²SCAN": {"overlap_of_the_atoms'_spins": 0.9, "shells_with_the_same_sign_of_a": "7 of 7", "same_strongest_shell": true, "mean_change_in_the_largest_principal_value_percent": 24}, "PBEsol": {"overlap_of_the_atoms'_spins": 0.76, "shells_with_the_same_sign_of_a": "7 of 7", "same_strongest_shell": true, "mean_change_in_the_largest_principal_value_percent": 35}}, "host_crystal": {"space_group": "C2/m", "primitive_cell_Å": ["0.0000 3.0398 0.0000", "-1.3888 0.0000 5.6410", "6.1283 -1.5199 0.0022"], "supercell_matrix": [[-2, -2, -1], [-4, 1, 0], [1, -1, -2]], "nearest_image_Å": 12.6}, "run_times": ["a rough start in PBEsol or PBEsol+U, an HSE06 relaxation, and the couplings in HSE06 and then in the three other methods, in VASP (170 atoms): 15,303 s on 32 vCPUs (AMD EPYC)."]}